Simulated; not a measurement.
{"formula": "KTl2VO4", "space_group": "Pmn2_1", "property": "Bader charges", "method": {"name": "r²SCAN+rVV10, with Bader's analysis of the density", "program": "our DFT code", "known_error": "In our tests on over 100 crystals, our DFT code's and VASP's mean charges of an element differed by 0.01 e in the median, and by about 0.3 e at most, in perchlorates, where our DFT code's match a calculation with all the electrons."}, "notes": ["A Bader charge is not an oxidation state: in a salt it's usually smaller, and in an alloy it also counts how the atoms share the space.", "Our own script averages the atoms' charges, and gives any maximum of the density on a bond between two like atoms of a non-metal or metalloid to those atoms.", "The values leave out spin–orbit coupling.", "The remaining notes are on the crystal's structure and ground state.", "In our tests on thirteen oxides of pentavalent V, the gap in r²SCAN was from 13% narrower than the measured one to 30% wider, and more often wider."], "values": {"mean_charges_e": {"K": 0.85, "Tl": 0.71, "V": 2.23, "O": -1.13}, "mean_basin_volumes_Å3": {"K": 19.8, "Tl": 33.2, "V": 7.7, "O": 17.0}}, "structure": {"cell": {"a": 7.695, "b": 7.503, "c": 5.608}, "sites": [["K", "2a", 0, 0.1313, 0], ["Tl", "4b", 0.2493, 0.3388, 0.489], ["V", "2a", 0, 0.8828, 0.5013], ["O", "2a", 0, 0.1142, 0.4891], ["O", "2a", 0, 0.8182, 0.7982], ["O", "4b", 0.1805, 0.8058, 0.3615]], "relaxed_in": "r²SCAN+rVV10", "starting_structure": "a calculated one from the Alexandria database"}, "ground_state": {"method": "r²SCAN+rVV10", "program": "our DFT code", "energy_above_hull_meV_per_atom": 33, "magnetic_order": "none"}, "run_times": {"this_property": ["Our DFT code, r²SCAN+rVV10 single point with Bader charges (16 atoms, 120 k-points): 59 s on 4 vCPUs (Intel Xeon)."]}}